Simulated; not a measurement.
{"formula": "Mg5Ga3", "space_group": "I4/mcm", "property": "electric field gradients and quadrupole couplings", "method": {"name": "r²SCAN", "program": "dft", "known_error": "In our tests on 74 crystals, 83 quadrupole couplings of various elements lay typically 10% from the measured ones, and within 25% four times in five, though small ones can be far off."}, "caution": "Some of these results are doubtful; see the notes after them.", "values": {"sites": null}, "structure": {"cell": {"a": 6.972, "c": 13.219}, "sites": [["Mg", "4c", 0, 0, 0], ["Mg", "16l", 0.1684, 0.6684, 0.1505], ["Ga", "4a", 0, 0, 0.25], ["Ga", "8h", 0.3722, 0.8722, 0]], "relaxed_in": "r²SCAN", "starting_structure": "a guess, made by putting other elements into another crystal's structure, and relaxing or resizing it with learned potentials"}, "ground_state": {"method": "r²SCAN", "program": "dft", "energy_above_hull_meV_per_atom": 29, "magnetic_order": "none"}, "notes_on_the_results": {"notes": ["The gradients are for atoms at rest. Vzz is the tensor's principal value of largest size, in 10²¹ V/m², and η its asymmetry. C_Q is the size of eQVzz/h, for ⁶⁹Ga, which has spin 3/2 and Q = +171 mb (Stone, IAEA, INDC(NDS)-0833, 2021). A site's number counts its element's sites in the structure's order. None is given as a value, since a gradient at Ga didn't settle.", "At Ga1, Vzz = +4.14 along c and η = 0, so ⁶⁹Ga has C_Q = 17.1 MHz and its NQR line at 8.56 MHz.", "The gradient at Ga2 didn't settle, since its Vzz of about −1.60 changes by 0.45 on a coarser mesh of k-points.", "By Löwdin's projections, Ga1's p orbital along the axis of Vzz holds 1.08 electrons, and the two across it 1.23 each on average. These counts move charge from anions to cations, so they compare only between sites with like neighbours, and to about 0.03 electron. In our tests an imbalance of under 0.2 electron followed the gradient poorly.", "Vzz at other sites: Mg1 +1.45, Mg2 +0.45.", "At another element's site that isn't called unsure, a coarser mesh of k-points may change the gradient by up to a quarter, or by 0.04 × 10²¹ V/m² where it is small."]}, "run_times": {"this_property": ["r²SCAN single point with electric field gradients (16 atoms, 600 k-points): 12 s on 16 vCPUs (AMD EPYC).", "r²SCAN single point with electric field gradients (16 atoms, 288 k-points): 25 s on 4 vCPUs (Intel Xeon).", "r²SCAN single point (16 atoms, 288 k-points): 35 s on 4 vCPUs (Intel Xeon).", "Together these used 7.2 vCPU-minutes."]}}